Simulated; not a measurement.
{"formula": "CaNbO3", "space_group": "R-3c", "property": "relaxed structure and formation energy", "method": {"name": "r²SCAN", "program": "dft", "known_error": "On oxides and halides in our tests, it missed measured formation enthalpies by 0.07 eV per atom and volumes by 1% on average. Its competing phases and elements may have used any of our builds. Put on one zero, their energies agreed within 0.13 meV per atom in nine of ten, but about one magnetic run in fifty ended in another state."}, "notes": ["A learned potential took the relaxation's first steps, and DFT finished it. No distortion of lower symmetry was looked for, except any that an order of spins or orbitals brings, so the crystal may be unstable against one.", "The hull is built from a list of measured and predicted phases of these elements, in the same method. Most of those were relaxed by a learned potential and then loosely by DFT, which in a few left the potential's cell as it was.", "In our tests the cohesive energies of 22 transition metals missed by 0.4 eV per atom on average, and a compound carries its elements' errors in proportion.", "The states at the Fermi level are averaged over about 0.1 eV.", "The formation energy is relative to fcc Ca, bcc Nb and O₂ molecules.", "Without a U, r²SCAN can turn an insulating oxide or halide with moments into a metal.", "r²SCAN can give a metal moments that are too large, or that the real one lacks, and can choose the wrong order."], "caution": "Some of these results are doubtful; see the notes after them.", "structure": {"cell": {"a": 5.617, "c": 13.574}, "sites": [["Ca", "6a", 0, 0, 0.25], ["Nb", "6b", 0, 0, 0], ["O", "18e", 0.4209, 0, 0.25]], "relaxed_in": "r²SCAN", "before_relaxation": {"source": "a calculated one from the Open Quantum Materials Database", "space_group": "R-3c", "cell": {"a": 5.639, "c": 13.632}, "sites": [["Ca", "6a", 0, 0, 0.25], ["Nb", "6b", 0, 0, 0], ["O", "18e", 0.4161, 0, 0.25]]}}, "values": {"formation_energy_eV_per_atom": -3.036, "energy_above_hull_meV_per_atom": 85, "cohesive_energy_eV_per_atom": 6.44, "band_gap_eV": 0.0, "states_at_fermi_level_per_eV_per_atom": 0.31, "unenhanced_sommerfeld_coefficient_mJ_per_K2_per_mol_of_atoms": 0.74, "density_g_per_cm3": 4.86, "volume_Å3_per_atom": 12.36, "magnetic_order": "ferromagnetic", "kind_of_order_is_decided_in_this_method": false, "net_moment_μB_per_formula_unit": 0.17, "dimensions_of_bonding": 3, "is_polar": false, "nearest_neighbours_Å": {"Nb–O": 2.03, "Ca–O": 2.36}, "neighbours": {"Ca": "9 O (3 at 2.36 and 6 at 2.82 Å) [3 more O at 3.25 Å]", "Nb": "6 O at 2.03 Å [NbO₆ octahedron]", "O": "2 Nb at 2.03 Å (155° apart) and 3 Ca (1 at 2.36 and 2 at 2.82 Å)"}, "shortest_distances_of_other_pairs_Å": {"Ca–Nb": 3.39, "Ca–Ca": 3.95, "Nb–Nb": 3.95}, "lowest_mixture_of_other_formulas": [{"formula": "Ca4Nb2O9", "space_group": "P2_1/c", "share_of_atoms": 0.375, "formation_energy_eV_per_atom": -3.243, "structure_is_from": "the Materials Project"}, {"formula": "CaNb2O4", "space_group": "Pbcm", "share_of_atoms": 0.35, "formation_energy_eV_per_atom": -2.928, "structure_is_from": "the Materials Project"}, {"formula": "Ca2Nb2O7", "space_group": "P2_1", "share_of_atoms": 0.275, "formation_energy_eV_per_atom": -3.2, "structure_is_from": "the Materials Project"}], "energy_above_that_mixture_meV_per_atom": 85}, "notes_on_the_results": {"notes": ["Through its 9 O, Ca shares faces with 2 Nb, edges with 6 Ca and 6 Nb, and corners with 6 Ca. Through its 6 O, Nb shares faces with 2 Ca, edges with 6 Ca, and corners with 6 Nb (Nb–O–Nb 155°).", "Another structure of this formula, one from the Materials Project in space group Pnma, lies 23 meV per atom below the crystal. That structure has a formation energy of −3.060 eV per atom and 12.2 Å³ per atom, and is listed with 20 atoms in its primitive cell. On its own mesh of k-points, that structure's gap is zero in r²SCAN. The Materials Project or the COD lists a sample in that space group.", "The magnetic order is undecided, since a rougher run with opposed spins, which are slight within the atomic spheres, ended near or below parallel spins and wasn't followed up."]}, "run_times": {"relaxation_and_ground_state": ["The learned potential PET-MAD, first guess at the structure, which DFT may not use (10 atoms): 14 s on 4 vCPUs (AMD EPYC).", "r²SCAN single point, 9 runs: from 7 s (10 atoms, 4×4×4 k-mesh, spin-polarised) to 26 s (20 atoms, 98 k-points, spin-polarised, light settings) on 4 vCPUs (AMD EPYC), summing to 1.8 min.", "r²SCAN single point, 3 runs (spin-polarised): from 9 s to 12 s (both of those: 20 atoms, 108 k-points, light settings) on 16 vCPUs (AMD EPYC), summing to 31 s.", "r²SCAN relaxation, 2 runs (10 atoms, 7×7×7 k-mesh, spin-polarised, 5 steps): 9 to 11 s each on 16 vCPUs (AMD EPYC).", "r²SCAN single point with band energies (10 atoms, 9×9×9 k-mesh, bands at 189 k-points, spin-polarised): 16 s on 16 vCPUs (AMD EPYC).", "Together these used 26 vCPU-minutes."]}}